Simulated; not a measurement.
{"formula": "Y2Zn", "space_group": "I4/mmm", "property": "magnetic moments under pressure", "method": {"name": "r²SCAN, from cells of slightly less and more volume with the shape and atoms relaxed, at 0 K", "program": "dft", "known_error": "In our tests of r²SCAN on three strongly magnetic metals, the net moment's fall with pressure was within 12% of the measured one in two of them, but three times too small in YFe₂, and in 29 crystals whose d ln m/d ln V was 1 or more, another meta-GGA found no magnetic order in half, and typically differed by a factor of two in the rest."}, "notes": ["The remaining notes are on the crystal's structure and ground state.", "r²SCAN can give a metal moments that are too large, or that the real one lacks, and can choose the wrong order."], "caution": "The crystal's structure or ground state is in some doubt; see the notes after the results.", "structure": {"cell": {"a": 3.576, "c": 12.357}, "sites": [["Y", "4e", 0, 0, 0.3572], ["Zn", "2a", 0, 0, 0]], "relaxed_in": "r²SCAN", "starting_structure": "a calculated one, made by putting other elements into a structure from the Materials Project or the Crystallography Open Database and relaxing it with the learned potential PET-OMat"}, "values": {"log_moment_slope_with_log_volume": -0.37, "hydrostatic_bulk_modulus_GPa": 52.9}, "ground_state": {"method": "r²SCAN", "program": "dft", "energy_above_hull_meV_per_atom": 28, "magnetic_order": "antiferromagnetic"}, "notes_on_the_results": {"notes": ["With 2% less and more volume (steps of 0.02 in ln V), and the shape and atoms relaxed, in the same magnetic order, the pressure changes by +1.10 and −1.02 GPa, which is a bulk modulus of 52.9 GPa. Each 1% of volume changes a by 0.31% and c by 0.37%.", "The integral of the spin density's size, which is 0.37 μB per atom, changes by +0.71% when squeezed and by −0.78% when stretched, so d ln m/d ln V is −0.37.", "The remaining notes are on the crystal's structure and ground state.", "The crystal lies 28 meV per atom above another structure of this formula, one from OQMD in space group Pnma."]}, "run_times": {"this_property": ["r²SCAN relaxation in a fixed cell, 7 runs (6 atoms, 560 k-points, spin-polarised): from 25 s (1 step) to 53 s (3 steps) on 16 vCPUs (Intel Xeon), summing to 4.5 min."]}}